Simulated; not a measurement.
{"film": "amorphous In–Ga oxide (In:Ga = 3:1)", "defect": "an oxygen vacancy", "method": "Plane-wave PAW DFT in VASP 6.6.1, with the potentials In_d, Ga_d_GW, Zn, O and H, at 450 eV, in a periodic amorphous cell of about 72 metal atoms, made self-consistent at the one k-point (¼, ¼, ¼). Each run begins with a rough one in PBEsol, which in a charged cell gives a BRMIX warning, as it starts from neutral atoms. Every run is a single point at a structure that r²SCAN relaxed in our DFT code, in a cell that a learned potential had quenched. A defect's structure is a minimum from a search about one site. It needn't be the lowest there, nor its charge the stable one. The cell has one defect for about 100 O, and a uniform background cancels any charge. Its O are matched to the perfect film's by the least movement, which also names any vacant site, and a distance from the defect is from the nearest of that site and its H. r²SCAN and LAK are meta-GGAs, and HSE06 is a screened hybrid. A shift is a core electron's binding energy, as XPS sees it, less its element's mean in the perfect cell. An initial-state shift has no hole, and is that of the depth of r²SCAN's 1s level, for the metals too. A shift with the hole comes from the cost in total energy of taking an electron from one atom's O 1s, In 3d, Ga 2p or Zn 2p shell and out of the cell, while the valence electrons relax, without spin, and the atoms and the other core electrons are held. That cost less the 1s level's depth is set against its mean over eight O, or two atoms of that metal, drawn at random from the perfect cell, and the difference is added to the initial-state shift. A defect's cell is aligned with the perfect one on the levels of the half of the atoms that lie furthest from the defect. The atoms described are any hydroxyl's O, the nearest metal to any H on metal and, where electrons are trapped, the nearby metal or pair of metals whose spheres gain most s electrons in r²SCAN. Beside an H, those must also match the metals that hold the electrons in our DFT code. If that leaves no O or no metal, the most changed one is added, which is that within 4 Å whose 1s level the defect moves most, up or down. In, Ga and Zn count as bonded to O within 2.65, 2.35 and 2.5 Å, and to H within 2.45, 2.2 and 2.25, and H to O within 1.3.", "film's_making": "The film is modelled by 8 cubic, periodic and stoichiometric cells of 180 atoms, with no surface and no hydrogen of their own. A learned potential cooled each from a melt, at 10 K/ps from 1,900 to 700 K, at no pressure. r²SCAN relaxed the cells to zero pressure, though a cube keeps a shear stress of about 1 GPa, and aged them: it put a vacancy (neutral, and +2) or a proton at each O, or a hydride beside each metal atom, relaxed, undid that and relaxed again, and kept any form that was over 0.04 eV lower with no O–O or metal–metal bond. A wider search can still find lower ones. A sputtered or ALD film isn't made so, and its structure may differ.", "known_errors": "An initial-state shift can have the wrong sign beside a defect: in our first 450 or so defects, r²SCAN's hole added 0.4 to 1.0 eV at a hydroxyl, and took 0.3 to 1.0 eV from a metal with trapped electrons, 0.2 ± 0.1 from a hydride's metal and 0.1 ± 0.2 from an O beside a vacancy. Beside a charged defect that was alone, with no free carriers, the shifts would be roughly 0.2 eV higher for each positive charge and lower for each negative one, which can be 100% of them, and that isn't added. The few drawn atoms leave the zero of the shifts with a hole unsure by about 0.04 eV, or 8% of a shift of 0.5 eV. In five defects' cells, a cutoff of 600 eV or four k-points moved r²SCAN's shifts by at most 0.01 eV, or 2% of their mean size. Between gases, such shifts were within about 5% of those of PySCF with all electrons, though each metal had only two or three gases. No larger cell was tried, and no second code has repeated a film.", "lab_check": "Against hydroxyls' measured O 1s shifts in eight crystalline hydroxides and oxyhydroxides, r²SCAN's were 14% (0.16 eV) off on average, mostly too small, which passes our bar of 25%. LAK's and HSE06's were 12% off. In amorphous InGaZnO₄, ZnGa₂O₄ and ZnAl₂O₄, seven separations of O 1s from a metal's line, less the same in that metal's own oxide, were 92% (0.23 eV) off in r²SCAN, which misses that bar, though the sources themselves scatter by 0.1 to 0.3 eV. The shifts of metal–metal bonds in GaSe and InSe had the right sign and were 33% too small, but are too few for a test. No shift at a vacancy or a hydride was checked.", "series": "XPS shifts: oxygen vacancies in amorphous In–Ga oxide (In:Ga = 3:1)", "cell": {"name": "cell 7, site 99", "atoms_with_no_defect": "In54 Ga18 O108", "side_Å": 13.26, "film's_density_g/cm³": 6.51}, "charge": "+2", "metals_about_the_vacant_site_in_the_perfect_film": "In3", "atoms_within_4_Å_of_the_defect_or_described_below,_by_their_numbers_in_this_cell,_xyz_in_Å": "the vacant site: 0.00 0.00 0.00; O 82: 1.77 0.74 -0.49; In 42: 1.85 -1.00 0.55; In 12: 0.18 1.58 -1.65; O 175: -1.67 0.52 -1.57; In 36: -1.93 -1.35 -0.62; O 99: 1.41 -0.29 2.43; O 173: -0.67 -2.14 -2.15; O 150: -1.37 -2.78 0.75; O 100: 1.43 -2.86 -0.33; O 166: 0.84 3.29 -0.44; O 135: -1.47 2.86 1.34; Ga 63: 0.30 -1.54 3.29; O 80: -3.48 -0.84 0.68; O 154: -1.46 -1.19 3.19; O 145: 1.49 0.80 -3.35; Ga 61: 0.22 -3.71 0.84; In 19: 2.97 2.46 -0.03; In 34: -1.18 -0.82 -3.68", "about_this_form": ["A wider search in r²SCAN has since found a lower form at this site and charge.", "The film doesn't go back once this defect is undone, so its changes include a lasting rearrangement."], "atoms": [{"line": "O 1s of atom 175", "is": "the most changed O within 4 Å", "neighbours_(and_how_many_O_each_metal_has)": "In at 2.11 Å (5 O), In at 2.14 Å (5 O), In at 2.25 Å (5 O), In at 2.55 Å (5 O)", "from_the_defect_Å": 2.35, "in_the_perfect_film": "In at 2.10 Å (5 O), In at 2.20 Å (5 O), In at 2.24 Å (5 O), In at 2.36 Å (6 O)", "moved_from_there_Å": 0.34, "initial-state_shift_in_r²SCAN_eV": 1.01, "of_which_the_change_from_the_perfect_film_eV": 0.78, "shift_with_the_hole_eV": {"r²SCAN": 0.69, "LAK": 0.72, "HSE06": 0.74}}, {"line": "In 3d of atom 42", "is": "the most changed metal within 4 Å", "neighbours": "O at 2.03, 2.04, 2.05 and 2.10 Å; nearest metal Ga at 3.14 Å", "from_the_defect_Å": 2.17, "in_the_perfect_film": "O at 2.05, 2.08, 2.11, 2.12 and 2.24 Å; nearest metal Ga at 3.15 Å", "moved_from_there_Å": 0.38, "initial-state_shift_in_r²SCAN_eV": 0.55, "of_which_the_change_from_the_perfect_film_eV": 0.75, "shift_with_the_hole_eV": {"r²SCAN": 0.54, "LAK": 0.55, "HSE06": 0.61}}], "other_atoms_within_4_Å": {"columns": "the atom (and its neighbours), its distance from the defect in Å, its initial-state shift in r²SCAN, and the change in that from the perfect film, in eV", "rows": ["O 82 (In3, was In4) 1.98 0.40 0.73", "In 12 (5 O, was 6 O) 2.29 0.78 0.44", "In 36 (5 O) 2.44 0.35 0.49", "O 99 (In2Ga) 2.82 0.30 0.43", "O 173 (In4) 3.10 0.64 0.27", "O 150 (In2Ga) 3.19 0.29 0.25", "O 100 (In2Ga, was In2Ga2) 3.22 0.82 0.28", "O 166 (In3Ga) 3.42 0.35 0.30", "O 135 (In2Ga) 3.49 -0.18 -0.06", "Ga 63 (4 O) 3.64 -0.18 0.12", "O 80 (In3Ga) 3.64 0.16 -0.06", "O 154 (In2Ga) 3.70 -0.18 -0.02", "O 145 (In4) 3.75 0.14 0.10", "Ga 61 (4 O) 3.82 0.23 0.19", "In 19 (5 O, was 6 O) 3.85 0.77 0.37", "In 34 (5 O) 3.95 -0.03 0.34"]}, "initial-state_shifts_in_r²SCAN_of_the_cell's_107_O": {"mean_change_from_the_perfect_film_of_the_11_within_4_Å_eV": 0.27, "greatest_eV": {"here": 1.01, "at_the_same_sites_in_the_perfect_film": 0.93}, "number_over_+0.8_eV": {"here": 4, "at_the_same_sites_in_the_perfect_film": 2}}, "rough_addition_to_the_shifts_beside_the_defect_if_it_were_alone,_with_no_background_or_free_carriers,_as_a_point_charge_in_the_film's_calculated_static_permittivity_eV": 0.34, "mean_seconds_for_one_hole_on_16_vCPUs,_with_the_last_two_starting_from_r²SCAN's_orbitals": {"the start in PBEsol": 373, "r²SCAN": 750, "LAK": 1306, "HSE06": 4146}, "run_times": ["r²SCAN ground state, with core levels and field gradients, in VASP, 2 runs (179 to 180 atoms): 654 to 717 s each on 16 vCPUs (Intel Xeon).", "single points with a core hole in r²SCAN, then LAK, then HSE06, in VASP, 2 runs (179 atoms): 4,350 to 8,806 s each on 16 vCPUs (AMD EPYC, Intel Xeon).", "LAK ground state, with core levels and field gradients, in VASP (179 atoms): 1,043 s on 16 vCPUs (AMD EPYC).", "HSE06 ground state, with core levels and field gradients, in VASP (179 atoms): 2,997 s on 16 vCPUs (AMD EPYC)."]}